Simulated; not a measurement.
{"formula": "Sr3IrAu", "space_group": "C2/m", "property": "relaxed structure and formation energy", "method": {"name": "r²SCAN", "program": "dft", "known_error": "On alloys and other crystals with few anions or none in our tests, it missed measured formation enthalpies by 0.05 eV per atom and volumes by 1.5% on average. Its competing phases and elements may have used any of our builds. Put on one zero, their energies agreed within 0.13 meV per atom in nine of ten, but about one magnetic run in fifty ended in another state."}, "notes": ["A learned potential took the relaxation's first steps, and DFT finished it. No distortion of lower symmetry was looked for, except any that an order of spins or orbitals brings, so the crystal may be unstable against one.", "The values with spin–orbit coupling rest on a further run, with no atom moved and the spins started along c. All the others leave it out.", "The hull is built from a list of measured and predicted phases of these elements, in the same method. Most of those were relaxed by a learned potential and then loosely by DFT, which in a few left the potential's cell as it was.", "In our tests the cohesive energies of 22 transition metals missed by 0.4 eV per atom on average, and a compound carries its elements' errors in proportion.", "The states at the Fermi level are averaged over about 0.1 eV.", "A label such as Sr1 counts that element's sites, in the structure's order.", "The formation energy is relative to fcc Sr (ferromagnetic in r²SCAN, unlike the real metal; the moments lower that metal by about 8 meV per Sr atom), fcc Ir and fcc Au.", "Our list of phases has no other structure of this formula, so none was compared."], "caution": "Some of these results are doubtful; see the notes after them.", "values": {"formation_energy_eV_per_atom": -0.429, "energy_above_hull_meV_per_atom": 69, "cohesive_energy_eV_per_atom": 3.62, "band_gap_eV": 0.0, "states_at_fermi_level_per_eV_per_atom": 0.59, "unenhanced_sommerfeld_coefficient_mJ_per_K2_per_mol_of_atoms": 1.39, "density_g_per_cm3": 6.49, "volume_Å3_per_atom": 33.37, "magnetic_order": "antiferromagnetic", "kind_of_order_is_decided_in_this_method": false, "net_moment_μB_per_formula_unit": 0.0, "formation_energy_with_spin_orbit_eV_per_atom": -0.424, "band_gap_with_spin_orbit_eV": 0.0, "states_at_fermi_level_with_spin_orbit_per_eV_per_atom": 0.66, "dimensions_of_bonding": 3, "is_polar": false, "nearest_neighbours_Å": {"Ir–Ir": 2.43, "Sr–Ir": 2.91, "Sr–Au": 3.19}, "neighbours": {"Sr1": "4 Au (2 at 3.21 and 2 at 3.67 Å, the nearest two 88° apart), 1 Ir at 3.65 Å and 5 Sr (1 at 3.76, 2 at 4.05 and 2 at 4.11 Å)", "Sr2": "3 Ir (1 at 3.08 and 2 at 3.37 Å), 3 Au (2 at 3.44 and 1 at 3.46 Å) and 6 Sr (2 at 3.78, 2 at 3.97 and 2 at 4.05 Å)", "Sr3": "3 Ir (1 at 2.91 and 2 at 3.24 Å), 1 Au at 3.19 Å and 5 Sr (1 at 3.71, 2 at 3.78 and 2 at 4.11 Å)", "Ir": "2 Ir at 2.43 Å (132° apart) and 7 Sr at 2.91 to 3.65 Å", "Au": "8 Sr at 3.19 to 3.67 Å and 1 Au at 3.69 Å"}, "lowest_mixture_of_other_formulas": [{"formula": "Sr2Au", "space_group": "Pbca", "share_of_atoms": 0.6, "formation_energy_eV_per_atom": -0.59, "structure_is_by_analogy": true}, {"formula": "SrIr", "space_group": "P6_3/mmc", "share_of_atoms": 0.4, "formation_energy_eV_per_atom": -0.361, "structure_is_by_analogy": true}], "energy_above_that_mixture_meV_per_atom": 69}, "structure": {"cell": {"a": 17.073, "b": 4.45, "c": 8.796, "beta": 92.83}, "sites": [["Sr", "4i", 0.0631, 0, 0.1816], ["Sr", "4i", 0.2383, 0, 0.8132], ["Sr", "4i", 0.3959, 0, 0.4292], ["Ir", "4i", 0.2274, 0, 0.4631], ["Au", "4i", 0.3994, 0, 0.0673]], "relaxed_in": "r²SCAN", "before_relaxation": {"source": "a calculated one from the Alexandria database", "space_group": "C2/m", "cell": {"a": 17.089, "b": 4.482, "c": 8.843, "beta": 93.13}, "sites": [["Sr", "4i", 0.0617, 0, 0.1847], ["Sr", "4i", 0.2389, 0, 0.8133], ["Sr", "4i", 0.3961, 0, 0.43], ["Ir", "4i", 0.2271, 0, 0.4641], ["Au", "4i", 0.4009, 0, 0.0678]]}}, "notes_on_the_results": {"notes": ["The magnetic order is undecided, since the lowest states are too close to rank with confidence. DFT often gives a metal weak moments that the real one lacks, so this one's may not be real.", "Spin–orbit coupling takes its largest spin moment from 0.26 to 0.17 μB."]}, "run_times": {"relaxation_and_ground_state": ["The learned potential PET-MAD, first guess at the structure, which DFT may not use (10 atoms): 10 s on 4 vCPUs (Intel Xeon).", "r²SCAN single point, 2 runs (10 atoms): 16 s (150 k-points, light settings) and 28 s (30 k-points, spin-polarised) on 4 vCPUs (AMD EPYC).", "r²SCAN single point, 17 runs: from 16 s (10 atoms, 360 k-points) to 1.8 min (20 atoms, 96 k-points, spin-polarised, light settings) on 16 vCPUs (AMD EPYC), summing to 17 min.", "r²SCAN relaxation, 2 runs (10 atoms, 144 k-points): 18 s (6 steps) and 47 s (spin-polarised, 5 steps) on 16 vCPUs (AMD EPYC).", "r²SCAN single point with band energies (20 atoms, 180 k-points, bands at 111 k-points, spin-polarised): 2.2 min on 16 vCPUs (AMD EPYC).", "r²SCAN single point with density of states (20 atoms, 40 k-points, 320-point k-mesh for the density of states, spin-polarised): 79 s on 16 vCPUs (AMD EPYC).", "r²SCAN+SOC single point with density of states (20 atoms, 40 k-points, 320-point k-mesh for the density of states): 6.2 min on 16 vCPUs (AMD EPYC).", "Together these used 7.3 vCPU-hours."]}}